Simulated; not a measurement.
{"formula": "CsAu2PSe4", "space_group": "I222", "property": "electric field gradients and quadrupole couplings", "method": {"name": "r²SCAN+rVV10", "program": "dft", "known_error": "These runs use's own PAW data, which differ from the ground state's."}, "notes": ["The gradients are for atoms at rest. Vzz is the tensor's principal value of largest size. A coupling is the size of eQVzz/h, for the isotope's tabulated quadrupole moment Q (Stone, IAEA, INDC(NDS)-0833, 2021).", "Spin–orbit coupling is left out, which can move the gradients at and beside Au. In our tests it moved some heavy elements' by next to nothing, and Bi's in Bi₂Se₃ by over half.", "The remaining notes are on the crystal's structure and ground state.", "The gap in r²SCAN+rVV10 is typically 20 to 30% too narrow, by our tests."], "caution": "Some of these results are doubtful; see the notes after them.", "values": {"sites": {"Cs": {"Vzz_1e21_V_per_m2": 4.05, "asymmetry": 0.49, "isotope": "133Cs", "quadrupole_coupling_size_MHz": 0.336, "highest_NQR_line_MHz": 0.07}, "Au": {"Vzz_1e21_V_per_m2": -42.2, "asymmetry": 0.29, "Vzz_axis": "towards a neighbouring Se", "isotope": "197Au", "quadrupole_coupling_size_MHz": 558, "highest_NQR_line_MHz": 283}, "P": {"Vzz_1e21_V_per_m2": -0.74, "asymmetry": 0.19}, "Se": {"Vzz_1e21_V_per_m2": 43.4, "asymmetry": 0.86}}}, "structure": {"cell": {"a": 6.383, "b": 8.347, "c": 8.972}, "sites": [["Cs", "2a", 0, 0, 0], ["Au", "4j", 0, 0.5, 0.1663], ["P", "2c", 0, 0, 0.5], ["Se", "8k", 0.1875, 0.165, 0.3557]], "relaxed_in": "r²SCAN+rVV10", "starting_structure": "a calculated one from the Alexandria database"}, "ground_state": {"method": "r²SCAN+rVV10", "program": "dft", "energy_above_hull_meV_per_atom": 48, "magnetic_order": "none"}, "notes_on_the_results": {"notes": ["By Löwdin's projections in the DFT code, Au's d orbitals hold 9.72 electrons, and dxy + dx²−y² − (dxz + dyz)/2 − dz² is +0.20, with z along the axis of Vzz. These counts move charge from anions to cations, so they compare only between sites with like neighbours, and to about 0.03 electron. A positive imbalance makes Vzz more positive, but uneven p orbitals, which aren't counted, often outweigh it.", "The gradient at Au is less sure than the known error says. Those of linear gold(I) were 11 to 38% too small, and those of square-planar gold(III) up to 1.9 mm/s off, most of all where the measured one is near zero.", "Where the asymmetry is near 1, Vzz's sign and axis say little."]}, "run_times": {"this_property": ["r²SCAN+rVV10 single point with electric field gradients (8 atoms, 192 k-points): 30 s on 4 vCPUs (Intel Xeon).", "r²SCAN+rVV10 single point (8 atoms, 192 k-points): 42 s on 4 vCPUs (Intel Xeon).", "Together these used 4.8 vCPU-minutes."]}}